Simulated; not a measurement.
{"formula": "Zr2VMn3", "space_group": "R-3m", "property": "Bader charges", "method": {"name": "r²SCAN, with Bader's analysis of the density", "program": "our DFT code", "known_error": "In our tests on over 100 crystals, our DFT code's and VASP's mean charges of an element differed by 0.01 e in the median, and by about 0.3 e at most, in perchlorates, where our DFT code's match a calculation with all the electrons."}, "notes": ["A Bader charge is not an oxidation state: in a salt it's usually smaller, and in an alloy it also counts how the atoms share the space.", "Our own script averages the atoms' charges, and gives any maximum of the density on a bond between two like atoms of a non-metal or metalloid to those atoms.", "Electrons between the atoms, as in an electride, count as an atom's unless the density has a maximum there.", "The remaining notes are on the crystal's structure and ground state.", "r²SCAN can give a metal moments that are too large, or that the real one lacks, and can choose the wrong order.", "r²SCAN's large moments on Mn made several metals' volumes over 5% too large in our tests."], "structure": {"cell": {"a": 5.32, "c": 12.245}, "sites": [["Zr", "6c", 0, 0, 0.3766], ["V", "3a", 0, 0, 0], ["Mn", "9d", 0.5, 0, 0.5]], "relaxed_in": "r²SCAN", "starting_structure": "a calculated one from the Alexandria database"}, "values": {"mean_charges_e": {"Zr": 1.13, "V": 0.02, "Mn": -0.76}, "mean_basin_volumes_Å3": {"Zr": 16.3, "V": 15.1, "Mn": 17.4}}, "ground_state": {"method": "r²SCAN", "program": "our DFT code", "energy_above_hull_meV_per_atom": 0, "magnetic_order": "ferrimagnetic"}, "run_times": {"this_property": ["Our DFT code, r²SCAN single point with Bader charges (6 atoms, 1,024 k-points, spin-polarised): 61 s on 4 vCPUs (AMD EPYC)."]}}